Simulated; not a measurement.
{"formula": "La2O3", "space_group": "P-3m1", "property": "lattice thermal conductivity", "of": {"temperature_K": 600}, "method": {"name": "the phonons' Boltzmann equation with three-phonon, four-phonon and isotope scattering, and wave-like tunnelling between branches, on forces from r²SCAN", "program": "The DFT code, phono3py 4.13 and FourPhonon 1.3, with our own scripts for the force constants", "known_error": "In our tests near 300 K, some in PBEsol, crystals that were too anharmonic for this method or had imaginary modes came out at 0.3 to 4 times the measured value."}, "notes": ["Wavevectors q are in the reciprocal axes of the conventional cell.", "The remaining notes are on the crystal's structure and ground state.", "The gap in r²SCAN is typically 20 to 30% too narrow, by our tests."], "caution": "Some of these results are doubtful; see the notes after them.", "structure": {"cell": {"a": 3.935, "c": 6.126}, "sites": [["La", "2d", "1/3", "2/3", 0.2461], ["O", "1a", 0, 0, 0], ["O", "2d", "1/3", "2/3", 0.6461]], "relaxed_in": "r²SCAN", "starting_structure": "a calculated one from the Materials Project"}, "values": {"conductivity_W_per_m_K": null}, "ground_state": {"method": "r²SCAN", "program": "dft", "energy_above_hull_meV_per_atom": 0, "magnetic_order": "none"}, "notes_on_the_results": {"notes": ["The conductivity isn't settled, since at 600 K the calculated widths of its phonons are on average 9.1% of their frequencies, and we trust this perturbation theory only up to 8%. The fitted force constants give no imaginary phonon.", "The solution itself came to 2.04 W/(m K), as a mean over directions. That and the figures below may be far off, and count as no values. In our tests, crystals that were too anharmonic mostly came out at 0.4 to 0.9 times their measured conductivities, but CuI at 4 times. The force constants were fitted to the forces in 114 randomly displaced supercells, with Born charges found by perturbation theory with r²SCAN.", "By direction, the solution came to 2.04 W/(m K) in the plane of a and b, and 2.03 along c.", "The heat capacity is 2.42 MJ/(m³ K). In displacements as large as classical thermal motion's, the cubic forces are 21% of the harmonic ones. The strongest bonds set that figure, which says little of a loosely held atom. Over all the modes, most of which carry little heat, the phonons' widths are on average 9.1% of their frequencies. Four-phonon collisions make 26% of the scattering of those that carry the heat.", "Half of the heat is carried by phonons below 67 cm⁻¹, and nine tenths below 306, in a spectrum that reaches 557. Half is carried by free paths of over 4.6 nm, in modes that hold 1.9% of the heat capacity. Half is carried by phonons that are faster than 3.0 km/s, and half by those that live longer than 1.7 ps. These medians follow whichever modes still carry the heat, so more scattering can raise them.", "By frequency, in steps of 50 cm⁻¹ from zero, the shares of the heat are 38, 27, 12, 5, 5, 2, 5 and 2%, with 3% above 400. By branch, counted from the lowest at each wavevector, the first 6 carry 20, 29, 18, 4, 7 and 3%, and the other 9 together 18%.", "These are the 8 modes with the largest shares of the heat on this mesh of 2,475 wavevectors, each with its number of equivalent wavevectors, its frequency, speed and lifetime, and their joint share: branch 1 at q = (0, 1/15, 1/11), ×6, 23 cm⁻¹, 3.4 km/s, 28 ps, 3.8%; branch 3 at q = (1/15, 0, 0), ×6, 37 cm⁻¹, 5.8 km/s, 7.0 ps, 3.5%; branch 2 at q = (0, 1/15, 1/11), ×6, 29 cm⁻¹, 3.4 km/s, 23 ps, 3.2%; branch 1 at q = (1/15, 0, 0), ×6, 17 cm⁻¹, 3.2 km/s, 19 ps, 2.9%; branch 3 at q = (1/15, 0, 1/11), ×6, 49 cm⁻¹, 5.9 km/s, 5.5 ps, 2.3%; branch 2 at q = (1/15, 1/15, 1/11), ×12, 36 cm⁻¹, 3.7 km/s, 8.1 ps, 2.1%; branch 2 at q = (1/15, 0, 0), ×6, 19 cm⁻¹, 3.3 km/s, 12 ps, 1.8%; branch 3 at q = (0, 0, 1/11), ×2, 22 cm⁻¹, 4.5 km/s, 22 ps, 1.7%. The modes nearest Γ also stand for the longer waves that the mesh misses, so their shares, and those of the lowest frequencies, depend on the mesh. The four-phonon rates are sampled at random, so the lifetime and share of a mode that is scattered mostly that way can be far off.", "It would be 32% higher without four-phonon scattering, the same with one isotope of each element, and the same by relaxation times, which treat every collision as resisting the flow. Tunnelling between modes gives 21% of it, or 0.42 W/(m K), which is left out of the shares of the heat above. Tunnelling isn't calculated again for any figure in grains, with one isotope or without four-phonon scattering. Our own correction for the longest sound waves, which phono3py's mesh samples poorly, gives 7% of the conductivity. In grains of 100 nm, whose walls scatter every phonon, it is 1.81 W/(m K), or 89% as much.", "At 600 K its phonons are strongly damped. Heat then also shifts their frequencies, which is left out, and can change the value by a third or more.", "A separate calculation of its harmonic spectrum, by frozen waves, found no imaginary mode at its own wavevectors."]}, "run_times": {"this_property": ["Drawing of randomly displaced supercells: 1 s on 4 vCPUs (AMD EPYC).", "r²SCAN single point, 118 runs: from 10 s (20 atoms, 8 k-points) to 46 s (30 atoms, 18 k-points) on 4 vCPUs, summing to 41 min.", "r²SCAN DFPT permittivity and Born charges with their ground state (5 atoms, 144 k-points): 37 s on 4 vCPUs (Intel Xeon).", "phono3py and FourPhonon, phonon Boltzmann transport with three-phonon scattering and randomly sampled four-phonon processes, after a fit of force constants to given forces (5 atoms, 2,475 three-phonon q-points): 3.2 min on 16 vCPUs (AMD EPYC).", "Together these used 3.6 vCPU-hours."]}}